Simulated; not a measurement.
{"film": "amorphous In₂O₃", "defect": "none", "method": "Plane-wave PAW DFT in VASP 6.6.1, with the potentials In_d, Ga_d_GW, Zn, O and H, at 450 eV, in a periodic amorphous cell of about 72 metal atoms, made self-consistent at the one k-point (¼, ¼, ¼). Each run begins with a rough one in PBEsol, which in a charged cell gives a BRMIX warning, as it starts from neutral atoms. Every run is a single point at a structure that r²SCAN relaxed in our DFT code, in a cell that a learned potential had quenched. r²SCAN and LAK are meta-GGAs, and HSE06 is a screened hybrid. A shift is a core electron's binding energy, as XPS sees it, less its element's mean in the perfect cell. An initial-state shift has no hole, and is that of the depth of r²SCAN's 1s level, for the metals too. A shift with the hole comes from the cost in total energy of taking an electron from one atom's O 1s, In 3d, Ga 2p or Zn 2p shell and out of the cell, while the valence electrons relax, without spin, and the atoms and the other core electrons are held. That cost less the 1s level's depth is set against its mean over eight O, or two atoms of that metal, drawn at random from the perfect cell, and the difference is added to the initial-state shift. So a cell's drawn atoms of one element have the same mean shift in every method, and the methods' agreement on the metals is partly by construction. The crystals were relaxed in r²SCAN in VASP, and then run likewise. In, Ga and Zn count as bonded to O within 2.65, 2.35 and 2.5 Å, and to H within 2.45, 2.2 and 2.25, and H to O within 1.3.", "film's_making": "The film is modelled by 7 cubic, periodic and stoichiometric cells of 180 atoms, with no surface and no hydrogen of their own. A learned potential cooled each from a melt, at 30 K/ps from 1,900 to 700 K, at no pressure. Most compositions were cooled more slowly, but those like this one then tend to crystallise. 5 more of this film's cells were dropped for beginning to crystallise. r²SCAN relaxed the cells to zero pressure, though a cube keeps a shear stress of about 1 GPa, and aged them: it put a vacancy (neutral, and +2) or a proton at each O, or a hydride beside each metal atom, relaxed, undid that and relaxed again, and kept any form that was over 0.04 eV lower with no O–O or metal–metal bond. A wider search can still find lower ones. A sputtered or ALD film isn't made so, and its structure may differ.", "known_errors": "An initial-state shift can have the wrong sign beside a defect: in our first 450 or so defects, r²SCAN's hole added 0.4 to 1.0 eV at a hydroxyl, and took 0.3 to 1.0 eV from a metal with trapped electrons, 0.2 ± 0.1 from a hydride's metal and 0.1 ± 0.2 from an O beside a vacancy. Beside a charged defect that was alone, with no free carriers, the shifts would be roughly 0.2 eV higher for each positive charge and lower for each negative one, which can be 100% of them, and that isn't added. The few drawn atoms leave the zero of the shifts with a hole unsure by about 0.04 eV, or 8% of a shift of 0.5 eV. In five defects' cells, a cutoff of 600 eV or four k-points moved r²SCAN's shifts by at most 0.01 eV, or 2% of their mean size. Between gases, such shifts were within about 5% of those of PySCF with all electrons, though each metal had only two or three gases. No larger cell was tried, and no second code has repeated a film.", "lab_check": "Against hydroxyls' measured O 1s shifts in eight crystalline hydroxides and oxyhydroxides, r²SCAN's were 14% (0.16 eV) off on average, mostly too small, which passes our bar of 25%. LAK's and HSE06's were 12% off. In amorphous InGaZnO₄, ZnGa₂O₄ and ZnAl₂O₄, seven separations of O 1s from a metal's line, less the same in that metal's own oxide, were 92% (0.23 eV) off in r²SCAN, which misses that bar, though the sources themselves scatter by 0.1 to 0.3 eV. The shifts of metal–metal bonds in GaSe and InSe had the right sign and were 33% too small, but are too few for a test. No shift at a vacancy or a hydride was checked.", "series": "XPS shifts: perfect cells of amorphous In₂O₃", "cell": {"name": "cell 5", "atoms": "In72 O108", "side_Å": 13.43, "film's_density_g/cm³": 6.77}, "atoms": [{"line": "In 3d of atom 14", "neighbours": "O at 2.12, 2.12, 2.14, 2.17, 2.27 and 2.33 Å; nearest metal In at 3.10 Å", "initial-state_shift_in_r²SCAN_eV": -0.13, "shift_with_the_hole_eV": {"r²SCAN": -0.11, "LAK": -0.11, "HSE06": -0.11}}, {"line": "In 3d of atom 43", "neighbours": "O at 2.09, 2.11, 2.17, 2.25, 2.30 and 2.37 Å; nearest metal In at 3.21 Å", "initial-state_shift_in_r²SCAN_eV": -0.11, "shift_with_the_hole_eV": {"r²SCAN": -0.13, "LAK": -0.12, "HSE06": -0.13}}, {"line": "O 1s of atom 78", "neighbours_(and_how_many_O_each_metal_has)": "In at 2.07 Å (5 O), In at 2.15 Å (5 O), In at 2.21 Å (6 O), In at 2.30 Å (6 O)", "initial-state_shift_in_r²SCAN_eV": 0.23, "shift_with_the_hole_eV": {"r²SCAN": 0.24, "LAK": 0.22, "HSE06": 0.26}}, {"line": "O 1s of atom 111", "neighbours_(and_how_many_O_each_metal_has)": "In at 2.00 Å (5 O), In at 2.07 Å (5 O), In at 2.12 Å (5 O)", "initial-state_shift_in_r²SCAN_eV": -0.2, "shift_with_the_hole_eV": {"r²SCAN": -0.06, "LAK": -0.06, "HSE06": -0.07}}, {"line": "O 1s of atom 120", "neighbours_(and_how_many_O_each_metal_has)": "In at 2.12 Å (6 O), In at 2.15 Å (6 O), In at 2.21 Å (6 O)", "initial-state_shift_in_r²SCAN_eV": 0.03, "shift_with_the_hole_eV": {"r²SCAN": -0.06, "LAK": -0.03, "HSE06": -0.08}}, {"line": "O 1s of atom 141", "neighbours_(and_how_many_O_each_metal_has)": "In at 2.11 Å (6 O), In at 2.11 Å (6 O), In at 2.27 Å (6 O), In at 2.64 Å (6 O)", "initial-state_shift_in_r²SCAN_eV": 0.01, "shift_with_the_hole_eV": {"r²SCAN": -0.13, "LAK": -0.12, "HSE06": -0.14}}, {"line": "O 1s of atom 142", "neighbours_(and_how_many_O_each_metal_has)": "In at 2.01 Å (6 O), In at 2.10 Å (5 O), In at 2.14 Å (6 O)", "initial-state_shift_in_r²SCAN_eV": -0.23, "shift_with_the_hole_eV": {"r²SCAN": -0.08, "LAK": -0.09, "HSE06": -0.08}}, {"line": "O 1s of atom 151", "neighbours_(and_how_many_O_each_metal_has)": "In at 2.13 Å (5 O), In at 2.13 Å (5 O), In at 2.26 Å (6 O), In at 2.27 Å (6 O)", "initial-state_shift_in_r²SCAN_eV": 0.55, "shift_with_the_hole_eV": {"r²SCAN": 0.55, "LAK": 0.56, "HSE06": 0.57}}, {"line": "O 1s of atom 153", "neighbours_(and_how_many_O_each_metal_has)": "In at 2.17 Å (6 O), In at 2.18 Å (6 O), In at 2.29 Å (6 O), In at 2.37 Å (6 O)", "initial-state_shift_in_r²SCAN_eV": -0.45, "shift_with_the_hole_eV": {"r²SCAN": -0.59, "LAK": -0.6, "HSE06": -0.62}}, {"line": "O 1s of atom 176", "neighbours_(and_how_many_O_each_metal_has)": "In at 2.14 Å (6 O), In at 2.16 Å (6 O), In at 2.16 Å (6 O), In at 2.20 Å (6 O)", "initial-state_shift_in_r²SCAN_eV": 0.34, "shift_with_the_hole_eV": {"r²SCAN": 0.42, "LAK": 0.42, "HSE06": 0.43}}], "initial-state_shifts_of_all_its_atoms_in_r²SCAN_eV": {"In": {"atoms": 72, "standard_deviation": 0.24, "least": -0.52, "most": 0.56, "mean_by_neighbours,_where_three_or_more_have_them": {"the 24 with 5 O": 0.02, "the 46 with 6 O": -0.03}}, "O": {"atoms": 108, "standard_deviation": 0.31, "least": -0.77, "most": 0.71, "mean_by_neighbours,_where_three_or_more_have_them": {"the 30 with In3": -0.27, "the 76 with In4": 0.1}}}, "mean_binding_energy_of_O_1s_less_a_metal_line's,_less_the_same_in_its_crystalline_oxide_eV": {"In 3d, against In₂O₃": {"r²SCAN": -0.15, "LAK": -0.15, "HSE06": -0.15}}, "mean_seconds_for_one_hole_on_16_vCPUs,_with_the_last_two_starting_from_r²SCAN's_orbitals": {"the start in PBEsol": 272, "r²SCAN": 417, "LAK": 574, "HSE06": 2414}, "run_times": ["r²SCAN ground state, with core levels and field gradients, in VASP (180 atoms): 911 s on 16 vCPUs (AMD EPYC).", "single points with a core hole in r²SCAN, then LAK, then HSE06, in VASP, 10 runs (180 atoms): 2,554 to 4,877 s each on 16 vCPUs (AMD EPYC, Intel Xeon).", "LAK ground state, with core levels and field gradients, in VASP (180 atoms): 540 s on 16 vCPUs (Intel Xeon).", "HSE06 ground state, with core levels and field gradients, in VASP (180 atoms): 2,617 s on 16 vCPUs (AMD EPYC)."]}